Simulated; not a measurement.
{"formula": "Ba8IrPtAu2", "space_group": "P2/m", "property": "surface energy and work function", "of": {"face": "(0 0 1)", "termination": "half a plane of Au, with 2 Ba at 1.54 Å beneath it as cut"}, "method": {"name": "r²SCAN on a slab", "program": "dft", "known_error": "In our r²SCAN tests, work functions were 0.2 eV too low on average and up to 0.7 (37 faces of 16 crystals), and five elements' mean surface energies within 21% of measurement; compounds' are untested."}, "notes": ["The surface stress is rough: in our test on one face of a metal, it went from 0.8 to 1.9 N/m with the mesh and the thickness.", "The cut leaves half of one plane on each side, and a face that ends in a whole plane can have very different values.", "The cut breaks 8.4 Ba–Au (3.26 to 3.36 Å) bonds per nm², for the two new faces together.", "The slab is bare and stoichiometric. A learned potential (PET-OMat) chose its cut and starting positions, from which r²SCAN relaxed it. A reconstruction may have been missed, and no other thickness was tried.", "The values leave out spin–orbit coupling."], "structure": {"cell": {"a": 7.589, "b": 9.416, "c": 7.656, "beta": 90.67}, "sites": [["Ba", "2m", 0.2726, 0, 0.2946], ["Ba", "2n", 0.2804, 0.5, 0.3019], ["Ba", "4o", 0.2005, 0.2432, 0.8195], ["Ir", "1a", 0, 0, 0], ["Pt", "1b", 0, 0.5, 0], ["Au", "2l", 0.5, 0.2483, 0.5]], "relaxed_in": "r²SCAN", "starting_structure": "a calculated one from the Alexandria database", "slab": {"atoms": 24, "thickness_A": 15.3, "surface_cell": {"a": 7.59, "b": 9.42, "gamma": 90.0}}}, "values": {"surface_energy_J_per_m2": 0.46, "work_function_eV": 2.88, "tensile_surface_stress_averaged_over_directions_N_per_m": -0.1, "outer_atoms_move_out_from_slab_middle_A": {"Au": -0.13}}, "ground_state": {"method": "r²SCAN", "program": "dft", "energy_above_hull_meV_per_atom": 0, "magnetic_order": "none"}, "notes_on_the_results": {"notes": ["Another cut of this face gives 0.49 J/m², as the mean of its two sides."]}, "run_times": {"this_property": ["The learned potential PET-OMat, first guess at the structure, which DFT may not use (12 atoms): 9 s on 4 vCPUs (AMD EPYC).", "The learned potential PET-OMat, screening and relaxations of candidate slabs, 3 runs (at most 112 atoms): from 48 s (1 face) to 2.4 min (13 faces) on 16 vCPUs, summing to 4.2 min.", "r²SCAN relaxation in a fixed cell, 5 runs (cell with vacuum): from 94 s (24 atoms, 20 k-points, 5 steps) to 2.9 min (24 atoms, 20 k-points, 8 steps) on 16 vCPUs (Intel Xeon), summing to 9.8 min.", "r²SCAN single point, 9 runs: from 38 s (12 atoms, 448 k-points) to 3.0 min (48 atoms, 32 k-points, cell with vacuum) on 16 vCPUs (Intel Xeon), summing to 13 min.", "Together these used 7.3 vCPU-hours.", "These runs were for 5 cuts of its faces together."]}}